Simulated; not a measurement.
{"formula": "LaMgZn2Ge2", "space_group": "P-3m1", "property": "electric field gradients and quadrupole couplings", "method": {"name": "r²SCAN", "program": "dft", "known_error": "In our tests on 74 crystals, 83 quadrupole couplings of various elements lay typically 10% from the measured ones, and within 25% four times in five, though small ones can be far off."}, "notes": ["The gradients are for atoms at rest. Vzz is the tensor's principal value of largest size. A coupling is the size of eQVzz/h, for the isotope's tabulated quadrupole moment Q (Stone, IAEA, INDC(NDS)-0833, 2021)."], "caution": "Some of these results are doubtful; see the notes after them.", "values": {"sites": {"La": {"Vzz_1e21_V_per_m2": -1.18, "asymmetry": 0.0, "Vzz_axis": "along c (towards a neighbouring Mg)", "isotope": "139La", "quadrupole_coupling_size_MHz": 5.87, "highest_NQR_line_MHz": 1.26}, "Mg": {"Vzz_1e21_V_per_m2": -0.35, "asymmetry": 0.0, "isotope": "25Mg", "quadrupole_coupling_size_MHz": 1.68, "highest_NQR_line_MHz": 0.504}, "Zn": {"Vzz_1e21_V_per_m2": 3.29, "asymmetry": 0.0, "isotope": "67Zn", "quadrupole_coupling_size_MHz": 9.7, "highest_NQR_line_MHz": 2.91}, "Ge": {"Vzz_1e21_V_per_m2": -3.13, "asymmetry": 0.0, "isotope": "73Ge", "quadrupole_coupling_size_MHz": 14.8, "highest_NQR_line_MHz": 2.47}}}, "structure": {"cell": {"a": 4.407, "c": 7.089}, "sites": [["La", "1a", 0, 0, 0], ["Mg", "1b", 0, 0, 0.5], ["Zn", "2d", "1/3", "2/3", 0.3216], ["Ge", "2d", "1/3", "2/3", 0.7242]], "relaxed_in": "r²SCAN", "starting_structure": "a calculated one from the Alexandria database"}, "ground_state": {"method": "r²SCAN", "program": "dft", "energy_above_hull_meV_per_atom": 60, "magnetic_order": "none"}, "notes_on_the_results": {"notes": ["At Mg, Zn and Ge, a coarser mesh of k-points may change the gradient by up to a quarter, or by 0.04 × 10²¹ V/m² where it is small."]}, "run_times": {"this_property": ["r²SCAN single point with electric field gradients (6 atoms, 3,600 k-points): 14 s on 16 vCPUs (AMD EPYC).", "r²SCAN single point with electric field gradients (6 atoms, 1,944 k-points): 26 s on 4 vCPUs (AMD EPYC).", "Together these used 5.5 vCPU-minutes."]}}